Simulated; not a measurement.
{"fragment": "CF3", "formula": "CF3", "face": "Mo(110)", "about": "Part of a network of reactions for the thermal atomic layer deposition of Mo on itself. The slab was cut from the crystal at rev-vdW-DF2's lattice (a = 3.149 Å), and is 6.7 Å thick, with its lowest 50% of atoms held. In rev-vdW-DF2's tests of this slab with Cl, CO and an adatom, a finer k-mesh than the energies' moved an energy of adsorption by up to 0.03 eV (1.5%), a wider cell (where the site was the same) by 0.02 eV (0.8%), and more held layers by 0.02 eV (0.9%), where the percentages are of those energies' mean size. ", "method": "Plane-wave PAW DFT. rev-vdW-DF2 made the structures and vibrations, from starts that learned potentials proposed, and r²SCAN+rVV10, optB88-vdW and RPBE are single points on those structures. optB88-vdW is close kin to rev-vdW-DF2, so their agreement shows little, and RPBE has no dispersion, so it binds large fragments too weakly. A star marks what is adsorbed. Each fragment is alone in its cell on a clean face, where a film that grows is crowded and rough. Energies are electronic, with no zero-point energy unless they say so. The slab is Mo64, with its lowest 32 atoms held, in a cell of 1.12 nm² by 22.5 Å, with a dipole correction. Its k-mesh is 2×2 shifted for structures and 3×3 for energies, which are extrapolated from a Gaussian smearing of 0.2 eV. Each energy had a search for lower electronic states. rev-vdW-DF2's also tested for a magnet, and the other methods have spin only where it found one. Free molecules and solids were relaxed in rev-vdW-DF2 too, in cells and meshes of their own, and each method has one cutoff for them and the slab. Atoms count as bonded within 1.22 times the sum of their covalent radii plus 0.1 Å, and hollows of different stacking aren't told apart. Wavenumbers are with the slab held still, so by the reduced mass the stretch of a bond to one of its atoms is too low, by up to about half where that atom is much the lighter.", "search": "The learned potential PET-MAD relaxed 112 starts, which were made by docking it at random sites. It then tried 64 changes to the lowest. Another learned potential relaxed 144 more starts. DFT relaxed 4 of the proposed structures.", "known_errors": ["Against 9 binding energies of H, O and small molecules on Ru, Rh and Ir, derived from measurements, the mean absolute error was 0.33 eV (29% of the mean size) in rev-vdW-DF2, 0.49 (43%) in r²SCAN+rVV10, 0.33 (29%) in optB88-vdW and 0.29 (25%) in RPBE. In rev-vdW-DF2, all of them were too strong. RPBE's error is mostly that of NH₃ and two alkanes, which it binds too weakly or not at all. In rev-vdW-DF2, 7 differences between them of over 0.2 eV (0.61 on average) were 25% off, and 100% had the right sign. So rev-vdW-DF2 missed our pass mark (0.2 eV and 25%, with differences under 50% off and 85% right in sign). Trends between faces are barely tested. No measured case had a halogen, a precursor or a large ligand, or was on Mo or a compound.", "A random 75 early fragments were searched again, about three times as hard and from another seed. In rev-vdW-DF2 that found a state over 0.1 eV lower (3% of a mean formation energy) in 6 of them, by at most 0.8 eV. The larger ones among them had had about 50 to 65 starts on PET-MAD, where later ones have 112."], "first_starts_that_became_something_else_on_PET-MAD": {"CF2* + F*": 12, "CF* + 2 F*": 7}, "formation_energy_eV": {"reaction": "3 HF(g) + CH4(g) → CF3* + 3.5 H2(g)", "rev-vdW-DF2": 1.85, "r²SCAN+rVV10": 1.81, "optB88-vdW": 1.71, "RPBE": 2.85, "range": "1.14 eV, 55% of their mean size (0.14 eV without RPBE)", "signs": "agree"}, "in_rev-vdW-DF2": {"bonded": "F to 1 Mo (×2); C to 1 Mo", "bonds_to_the_slab_Å": {"F1–Mo(s)": [2.39], "C2–Mo(s)": [2.23], "F3–Mo(s)": [2.39]}, "own_bonds_Å": {"F1–C2": 1.45, "C2–F3": 1.45, "C2–F4": 1.34}, "bader_charge_e": -0.71, "bader_charges_e": {"F1": -0.62, "C2": 1.18, "F3": -0.62, "F4": -0.64}, "work_function_eV": {"clean": 4.84, "with_it": 4.99}, "d_band_centre_of_the_bonded_atoms_when_clean_eV": -0.21, "largest_move_of_a_slab_atom_Å": 0.08, "wavenumbers_cm-1": "72 95 95 173 221 225 443 443 604 700 794 1075", "structure_Å": "F1 0.00 0.00 2.33; C2 -1.38 -0.39 2.08; F3 -1.28 -1.82 2.33; F4 -2.03 0.07 3.16; Mo(s) 0.63 0.14 0.03; Mo(s) -2.17 0.17 0.07; Mo(s) -1.20 -2.46 0.03"}, "run_times": ["a search for a fragment's poses with the learned potential PET-MAD (68 atoms): 561 s on 16 vCPUs (AMD EPYC).", "relaxations with a learned potential, and not DFT (68 atoms): 23 s on one shared H100.", "rev-vdW-DF2 relaxation of a slab, 5 runs (64 to 68 atoms): 29 to 160 s each on 16 vCPUs (AMD EPYC).", "rev-vdW-DF2 single point on a slab, with a search for lower electronic states, 3 runs (64 to 68 atoms): 19 to 355 s each on 16 vCPUs (AMD EPYC).", "r²SCAN+rVV10 single point on a slab, with a search for lower electronic states, 2 runs (64 to 68 atoms): 123 to 354 s each on 16 vCPUs (AMD EPYC, Intel Xeon).", "optB88-vdW single point on a slab, with a search for lower electronic states, 2 runs (64 to 68 atoms): 37 to 49 s each on 16 vCPUs (AMD EPYC).", "RPBE single point on a slab, with a search for lower electronic states, 2 runs (64 to 68 atoms): 32 to 49 s each on 16 vCPUs (AMD EPYC).", "rev-vdW-DF2 force constants of an adsorbate by finite differences in the DFT code (68 atoms): 421 s on 16 vCPUs (AMD EPYC)."]}